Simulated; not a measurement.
{"formula": "CoCu3Ga6", "space_group": "P3m1", "property": "electric field gradients and quadrupole couplings", "method": {"name": "r²SCAN", "program": "dft", "known_error": "In our tests on 74 crystals, 83 quadrupole couplings of various elements lay typically 10% from the measured ones, and within 25% four times in five, though small ones can be far off."}, "notes": ["The gradients are for atoms at rest. Vzz is the tensor's principal value of largest size. A coupling is the size of eQVzz/h, for the isotope's tabulated quadrupole moment Q (Stone, IAEA, INDC(NDS)-0833, 2021). A site's number counts its element's sites in the structure's order.", "The remaining notes are on the crystal's structure and ground state.", "r²SCAN puts the magnetic metals Cr, Fe and Co too low in energy beside many of their compounds, so one that has been made can seem unstable, most of all where that element is among its competing phases."], "caution": "Some of these results are doubtful; see the notes after them.", "values": {"sites": {"Co": {"Vzz_1e21_V_per_m2": 2.85, "asymmetry": 0.0, "isotope": "59Co", "quadrupole_coupling_size_MHz": 29.0, "highest_NQR_line_MHz": 6.2}, "Cu1": {"Vzz_1e21_V_per_m2": -0.26, "asymmetry": 0.0, "Vzz_axis": "along c (towards a neighbouring Ga)", "isotope": "63Cu", "quadrupole_coupling_size_MHz": 1.41, "highest_NQR_line_MHz": 0.703}, "Cu2": {"Vzz_1e21_V_per_m2": 0.36, "asymmetry": 0.0, "Vzz_axis": "along c (towards a neighbouring Ga)", "isotope": "63Cu", "quadrupole_coupling_size_MHz": 1.93, "highest_NQR_line_MHz": 0.964}, "Cu3": {"Vzz_1e21_V_per_m2": -0.3, "asymmetry": 0.0, "Vzz_axis": "along c (towards a neighbouring Ga)", "isotope": "63Cu", "quadrupole_coupling_size_MHz": 1.61, "highest_NQR_line_MHz": 0.805}, "Ga1": {"Vzz_1e21_V_per_m2": -8.75, "asymmetry": 0.0, "isotope": "69Ga", "quadrupole_coupling_size_MHz": 36.2, "highest_NQR_line_MHz": 18.1}, "Ga2": {"Vzz_1e21_V_per_m2": -6.92, "asymmetry": 0.0, "isotope": "69Ga", "quadrupole_coupling_size_MHz": 28.6, "highest_NQR_line_MHz": 14.3}, "Ga3": {"Vzz_1e21_V_per_m2": -5.93, "asymmetry": 0.0, "isotope": "69Ga", "quadrupole_coupling_size_MHz": 24.5, "highest_NQR_line_MHz": 12.3}, "Ga4": {"Vzz_1e21_V_per_m2": -2.52, "asymmetry": 0.0, "isotope": "69Ga", "quadrupole_coupling_size_MHz": 10.4, "highest_NQR_line_MHz": 5.2}, "Ga5": {"Vzz_1e21_V_per_m2": 15.0, "asymmetry": 0.0, "isotope": "69Ga", "quadrupole_coupling_size_MHz": 62.2, "highest_NQR_line_MHz": 31.1}, "Ga6": {"Vzz_1e21_V_per_m2": 9.23, "asymmetry": 0.0, "isotope": "69Ga", "quadrupole_coupling_size_MHz": 38.1, "highest_NQR_line_MHz": 19.1}}}, "structure": {"cell": {"a": 4.106, "c": 9.827}, "sites": [["Co", "1a", 0, 0, 0], ["Cu", "1a", 0, 0, 0.4945], ["Cu", "1b", "1/3", "2/3", 0.1391], ["Cu", "1b", "1/3", "2/3", 0.6386], ["Ga", "1a", 0, 0, 0.243], ["Ga", "1a", 0, 0, 0.7567], ["Ga", "1b", "1/3", "2/3", 0.3836], ["Ga", "1b", "1/3", "2/3", 0.89], ["Ga", "1c", "2/3", "1/3", 0.0379], ["Ga", "1c", "2/3", "1/3", 0.5692]], "relaxed_in": "r²SCAN", "starting_structure": "a calculated one, made by putting other elements into a structure from the Materials Project or the Crystallography Open Database and relaxing it with the learned potential PET-OMat"}, "ground_state": {"method": "r²SCAN", "program": "dft", "energy_above_hull_meV_per_atom": 19, "magnetic_order": "none"}, "notes_on_the_results": {"notes": ["At Cu1, a coarser mesh of k-points changes the gradient by 9%.", "At Cu2, a coarser mesh of k-points changes the gradient by 13%.", "By Löwdin's projections, Cu1's d orbitals hold 9.68 electrons, and dxy + dx²−y² − (dxz + dyz)/2 − dz² is +0.01, with z along the axis of Vzz; Cu2's d orbitals hold 9.69 electrons, and dxy + dx²−y² − (dxz + dyz)/2 − dz² is +0.02, with z along the axis of Vzz; Cu3's d orbitals hold 9.68 electrons, and dxy + dx²−y² − (dxz + dyz)/2 − dz² is +0.02, with z along the axis of Vzz. These counts move charge from anions to cations, so they compare only between sites with like neighbours, and to about 0.03 electron. A positive imbalance makes Vzz more positive, but uneven p orbitals, which aren't counted, often outweigh it.", "At Co, Ga1, Ga2, Ga3, Ga4, Ga5 and Ga6, a coarser mesh of k-points may change the gradient by up to a quarter, or by 0.04 × 10²¹ V/m² where it is small."]}, "run_times": {"this_property": ["r²SCAN single point with electric field gradients, 2 runs (10 atoms): 28 s (1,701 k-points) and 35 s (3,087 k-points) on 16 vCPUs (AMD EPYC).", "r²SCAN single point (10 atoms, 576 k-points): 48 s on 4 vCPUs (AMD EPYC).", "Together these used 20 vCPU-minutes."]}}